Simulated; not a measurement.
{"material": "Cu(111) on Nb₂O₅(100) (B-type pentoxide structure)", "family": "metal films on oxides and halides", "design": {"metal": "Cu(111)", "substrate": "Nb2O5(100)"}, "interface": "Cu(111) on Nb₂O₅(100) (B-type pentoxide structure)", "metal_structure": "fcc", "model": "A clean film on a clean face, at 0 K. It is strained to a common cell with at least six of its atoms to a layer, and never to a smaller one or a multiple of that, even where the two lattices match, so it usually meets the face at many different sites. The work of adhesion is the work to part them, or twice the metal's surface energy if that is less. The contact angle follows from it by the Young–Dupré equation.", "method": "r²SCAN+rVV10 with PAW at 450 eV, in the DFT code. The learned potential PET-MAD searched for the face's reconstruction and the film's placing, and DFT relaxed the lowest that it found, with the ceramic's lower half held and the film's outer layers rigid. There is no dipole correction. Each material's crystal and surface energy, and an insulator's band edges, were calculated once beforehand, and aren't among this design's timed runs.", "check_against_measurements": {"summary": "The work of adhesion was compared with published wetting, mostly read at second hand (Harding 1970, Ogino 1973, Li 1992, Gladkikh 2015, and others). Nearly all is of liquid drops, whose works were divided by 0.78, the median ratio of the liquids' measured tensions to the calculated surface energies. On 46 pairs, changes were 0.73 J/m² off, against 0.84 for predicting none, but changes of substrate alone were no better than predicting none, and Fe, Co and Ni on silica came out about 1 J/m² too low. So the least change is supported only for a change of metal. A single contact angle, fitted to all pairs, does better, at 0.60. Pairs that reacted in the laboratory were left out, though some are allowed here, such as Ti on MgO. The angle was not scored, and the height and the barrier are unchecked. Three pairs that were found later, on Y₂O₃ and BaTiO₃, were missed by 0.4 to 0.6 J/m², and leave those figures nearly as they are. Only 16 of the listed crystals were compared, so the rest are unchecked, as are films of Sb, Bi and compounds.", "properties": {"work of adhesion": {"bar": "missed, with an error in a change of 0.73 J/m² where at most 0.45 was allowed, and 73% of signs right where 80% were needed", "least_change_taken_as_resolved": "0.8 J/m²"}}, "failed": {"a work of adhesion's change between two substrates": "an error in a change of 0.68 J/m², against a bar of 0.45 and 0.60 for predicting no change"}}, "warnings": ["A barrier below about 1 eV may be no barrier at all, since r²SCAN's Fermi level stops near its own conduction edge, which lies up to 0.8 eV below HSE06's.", "There is no Hubbard U, and no spin unless the metal is a magnet, so electrons that pass to the oxide's cations are poorly described."], "work_of_adhesion_J_per_m2": 0.88, "work_to_part_J_per_m2": 0.88, "work_to_part_before_sides_relax_J_per_m2": 1.1, "work_to_part_by_PET_MAD_J_per_m2": 0.73, "given_back_as_sides_relax_J_per_m2": {"film": 0.06, "ceramic": 0.15}, "contact_angle_degrees": 122, "metal_surface_energy_J_per_m2": 1.85, "ceramic_surface_energy_mean_of_both_faces_J_per_m2": 1.17, "first_layer_above_highest_ceramic_atom_angstrom": 2.02, "first_layer_to_nearest_ceramic_atom": {"Cu–O": {"least_angstrom": 2.01, "mean_angstrom": 2.59, "film_atoms": 10, "film_atoms_near_the_least": 4, "near_means_within_angstrom": 0.35}, "Cu–Nb": {"least_angstrom": 3.02, "mean_angstrom": 3.25, "film_atoms": 10, "film_atoms_near_the_least": 9, "near_means_within_angstrom": 0.35}}, "in_the_top_angstrom_of_a_cell_of_the_bare_face": "4 O and 2 Nb", "area_angstrom2": 54.0, "film_principal_strains": [0.0552, -0.0676], "angle_as_laid_between_film_shortest_in_plane_bond_and_face_shortest_repeat_degrees": 0.0, "k_mesh": [5, 3, 1], "electron_barrier_with_HSE06_edges_eV": 0.36, "ceramic_HSE06_gap_on_its_mesh_eV": 4.18, "barrier_range_over_the_middle_atoms_eV": 0.11, "barrier_definition": "The bulk's HSE06 conduction edge, lined up on the electrostatic potential at the slab's middle atoms, less the slab's r²SCAN+rVV10 Fermi level. The range is the span of those atoms' line-ups. That span is between single sites of a thin, relaxed slab, and isn't the mean's error. In 173 test designs the innermost atoms alone moved the mean by at most about 0.25 eV.", "bulk_HSE06_and_r2SCAN_edges_seconds_on_16_CPUs": 34, "crystals": ["Nb₂O₅ is indexed in C2/c, with a = 12.775 Å, b = 4.868 Å, c = 5.549 Å, β = 105.1°, as DFT relaxed it. It started from the Crystallography Open Database's entry 1528678, which PET-MAD relaxed first."], "structure_relaxed_by_PET_MAD": {"cell_angstrom": [[4.868, 0.0, 0.0], [0.0, 11.097, 0.0], [0.0, 0.0, 30.618]], "elements": ["O", "O", "O", "O", "Nb", "Nb", "Nb", "Nb", "O", "O", "O", "O", "O", "O", "O", "O", "O", "O", "O", "O", "Nb", "Nb", "Nb", "Nb", "O", "O", "O", "O", "O", "O", "O", "O", "Nb", "Nb", "Nb", "Nb", "O", "O", "O", "O", "O", "O", "O", "O", "O", "O", "O", "O", "Nb", "Nb", "Nb", "Nb", "O", "O", "O", "O", "Cu", "Cu", "Cu", "Cu", "Cu", "Cu", "Cu", "Cu", "Cu", "Cu", "Cu", "Cu", "Cu", "Cu", "Cu", "Cu", "Cu", "Cu", "Cu", "Cu", "Cu", "Cu", "Cu", "Cu", "Cu", "Cu", "Cu", "Cu", "Cu", "Cu", "Cu", "Cu", "Cu", "Cu", "Cu", "Cu", "Cu", "Cu", "Cu", "Cu"], "positions_angstrom": [[4.707, 3.456, 5.5], [4.707, 9.005, 5.5], [0.163, 0.683, 5.501], [0.163, 6.231, 5.501], [1.08, 4.612, 6.29], [1.08, 10.16, 6.29], [3.786, 1.837, 6.291], [3.786, 7.386, 6.291], [2.322, 3.198, 6.31], [2.322, 8.746, 6.31], [2.548, 0.423, 6.31], [2.548, 5.971, 6.31], [4.365, 1.952, 8.089], [4.365, 7.501, 8.089], [0.503, 4.726, 8.088], [0.503, 10.275, 8.088], [2.157, 1.088, 9.42], [2.157, 6.636, 9.42], [2.711, 3.862, 9.42], [2.711, 9.411, 9.42], [3.686, 2.398, 9.815], [3.686, 7.946, 9.815], [1.182, 5.172, 9.814], [1.182, 10.72, 9.814], [4.518, 0.518, 10.628], [4.518, 6.066, 10.628], [0.35, 3.292, 10.628], [0.35, 8.84, 10.628], [2.778, 2.232, 11.746], [2.778, 7.778, 11.752], [2.086, 5.01, 11.752], [2.086, 10.554, 11.746], [3.636, 0.333, 12.49], [3.631, 5.886, 12.507], [1.229, 3.11, 12.494], [1.228, 8.658, 12.498], [4.583, 4.428, 12.948], [4.585, 9.974, 12.951], [0.278, 1.654, 12.949], [0.276, 7.202, 12.954], [1.908, 3.568, 14.304], [1.913, 9.102, 14.308], [2.93, 0.788, 14.282], [2.956, 6.329, 14.332], [0.194, 5.268, 16.004], [0.188, 10.815, 15.968], [4.63, 2.505, 15.967], [4.675, 8.031, 16.01], [1.297, 3.696, 16.032], [1.306, 9.264, 16.038], [3.547, 0.936, 16.009], [3.56, 6.479, 16.064], [2.154, 2.044, 16.862], [2.22, 7.661, 16.928], [2.654, 4.818, 16.914], [2.656, 10.421, 16.89], [5.112, 3.949, 19.064], [2.702, 4.07, 18.855], [1.199, 6.168, 18.973], [3.698, 6.214, 19.102], [2.242, 8.324, 18.895], [0.716, 10.657, 18.975], [4.686, 8.408, 18.968], [3.163, 10.592, 18.857], [1.747, 1.816, 18.838], [4.193, 1.715, 19.026], [5.506, 2.576, 21.016], [3.044, 2.652, 20.956], [1.61, 4.825, 21.0], [4.028, 4.827, 21.065], [2.539, 7.074, 21.042], [1.126, 9.279, 20.973], [4.994, 7.065, 21.034], [3.532, 9.28, 20.971], [2.084, 11.521, 20.947], [4.5, 11.47, 21.022], [0.963, 1.256, 23.062], [3.397, 1.256, 23.062], [1.937, 3.476, 23.062], [4.371, 3.476, 23.062], [2.911, 5.695, 23.062], [1.45, 7.915, 23.062], [5.345, 5.695, 23.062], [3.884, 7.915, 23.062], [2.424, 10.134, 23.062], [4.858, 10.134, 23.062], [5.507, 4.216, 25.118], [3.073, 4.216, 25.118], [1.612, 6.435, 25.118], [4.046, 6.435, 25.118], [2.586, 8.655, 25.118], [1.126, 10.874, 25.118], [5.02, 8.655, 25.118], [3.56, 10.874, 25.118], [2.099, 1.996, 25.118], [4.533, 1.996, 25.118]]}, "structure_relaxed_by_DFT": {"cell_angstrom": [[4.868, 0.0, 0.0], [0.0, 11.097, 0.0], [0.0, 0.0, 30.618]], "elements": ["O", "O", "O", "O", "Nb", "Nb", "Nb", "Nb", "O", "O", "O", "O", "O", "O", "O", "O", "O", "O", "O", "O", "Nb", "Nb", "Nb", "Nb", "O", "O", "O", "O", "O", "O", "O", "O", "Nb", "Nb", "Nb", "Nb", "O", "O", "O", "O", "O", "O", "O", "O", "O", "O", "O", "O", "Nb", "Nb", "Nb", "Nb", "O", "O", "O", "O", "Cu", "Cu", "Cu", "Cu", "Cu", "Cu", "Cu", "Cu", "Cu", "Cu", "Cu", "Cu", "Cu", "Cu", "Cu", "Cu", "Cu", "Cu", "Cu", "Cu", "Cu", "Cu", "Cu", "Cu", "Cu", "Cu", "Cu", "Cu", "Cu", "Cu", "Cu", "Cu", "Cu", "Cu", "Cu", "Cu", "Cu", "Cu", "Cu", "Cu"], "positions_angstrom": [[4.707, 3.456, 5.5], [4.707, 9.005, 5.5], [0.163, 0.683, 5.501], [0.163, 6.231, 5.501], [1.08, 4.612, 6.29], [1.08, 10.16, 6.29], [3.786, 1.837, 6.291], [3.786, 7.386, 6.291], [2.322, 3.198, 6.31], [2.322, 8.746, 6.31], [2.548, 0.423, 6.31], [2.548, 5.971, 6.31], [4.365, 1.952, 8.089], [4.365, 7.501, 8.089], [0.503, 4.726, 8.088], [0.503, 10.275, 8.088], [2.157, 1.088, 9.42], [2.157, 6.636, 9.42], [2.711, 3.862, 9.42], [2.711, 9.411, 9.42], [3.686, 2.398, 9.815], [3.686, 7.946, 9.815], [1.182, 5.172, 9.814], [1.182, 10.72, 9.814], [4.518, 0.518, 10.628], [4.518, 6.066, 10.628], [0.35, 3.292, 10.628], [0.35, 8.84, 10.628], [2.78, 2.238, 11.718], [2.78, 7.785, 11.725], [2.092, 5.016, 11.725], [2.091, 10.56, 11.719], [3.626, 0.366, 12.514], [3.622, 5.92, 12.535], [1.246, 3.143, 12.518], [1.246, 8.691, 12.523], [4.608, 4.456, 12.938], [4.609, 10.001, 12.939], [0.265, 1.68, 12.936], [0.267, 7.228, 12.943], [1.957, 3.552, 14.277], [1.964, 9.097, 14.279], [2.926, 0.781, 14.27], [2.949, 6.316, 14.318], [0.232, 5.271, 15.968], [0.229, 10.82, 15.941], [4.671, 2.509, 15.956], [4.728, 8.03, 15.976], [1.33, 3.714, 16.028], [1.34, 9.28, 16.031], [3.589, 0.95, 16.009], [3.604, 6.494, 16.062], [2.197, 2.053, 16.829], [2.278, 7.684, 16.89], [2.693, 4.829, 16.87], [2.7, 10.43, 16.849], [5.138, 3.994, 19.018], [2.72, 4.12, 18.819], [1.225, 6.214, 18.956], [3.726, 6.261, 19.068], [2.277, 8.373, 18.846], [0.759, 10.684, 18.933], [4.726, 8.442, 18.917], [3.208, 10.644, 18.8], [1.785, 1.857, 18.79], [4.238, 1.754, 18.983], [5.517, 2.599, 20.971], [3.059, 2.672, 20.91], [1.617, 4.846, 20.964], [4.033, 4.85, 21.012], [2.542, 7.092, 20.993], [1.137, 9.296, 20.932], [4.996, 7.091, 21.0], [3.542, 9.296, 20.913], [2.098, 11.544, 20.897], [4.51, 11.487, 20.972], [0.916, 1.238, 23.011], [3.35, 1.238, 23.011], [1.89, 3.457, 23.011], [4.324, 3.457, 23.011], [2.864, 5.677, 23.011], [1.403, 7.896, 23.011], [5.298, 5.677, 23.011], [3.837, 7.896, 23.011], [2.377, 10.116, 23.011], [4.811, 10.116, 23.011], [5.46, 4.197, 25.067], [3.026, 4.197, 25.067], [1.565, 6.416, 25.067], [3.999, 6.416, 25.067], [2.539, 8.636, 25.067], [1.078, 10.855, 25.067], [4.973, 8.636, 25.067], [3.513, 10.855, 25.067], [2.052, 1.978, 25.067], [4.486, 1.978, 25.067]]}, "run_times": ["search of a film's placings with PET-MAD (96 atoms): 65 s on 16 vCPUs (Intel Xeon).", "r²SCAN+rVV10 relaxation of a slab, 5 runs (40 to 96 atoms): 41 to 348 s each on 16 vCPUs (AMD EPYC).", "r²SCAN+rVV10 levels of a slab (96 atoms): 78 s on 16 vCPUs (AMD EPYC)."]}